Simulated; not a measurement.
{"material": "amorphous Si₇₈Zr₂₂ oxynitride with 29% N", "nominal_atomic_percent": {"N": 18.44, "O": 45.15, "Si": 28.4, "Zr": 8.01}, "how_its_cells_were_made": "The learned potential PET-MAD-S 1.6 cooled 6 melts of about 98 atoms (starting temperature 3600 to 4500 K) at 79 to 98 K/ps, with its pressure corrected to DFT's, to 45% of their starting temperature, and then to 300 K in a few ps. VASP, in r²SCAN+rVV10 without spin, then relaxed each glass's atoms and volume at 0 K. Springs kept the hot anions from pairing. So fast a quench leaves more disorder than a real glass has, and the composition may really crystallise or unmix.", "cell": "Number 2 of 6. One cell's values scatter about the glass's.", "atoms_in_the_cell": {"N": 18, "O": 45, "Si": 28, "Zr": 8}, "structure": {"method": "A learned potential's quench, last relaxed in r²SCAN+rVV10 by our DFT code.", "cubic_cell_side_angstrom": 10.914, "positions_angstrom": {"N": [[4.29, 5.92, 5.36], [4.83, 6.77, 8.47], [5.82, 1.83, 0.31], [1.61, 7.25, 9.16], [6.96, 3.04, 9.17], [4.78, 8.36, 4.68], [1.12, 10.81, 1.98], [5.98, 0.13, 4.37], [5.21, 4.48, 0.11], [5.8, 7.37, 0.39], [3.91, 8.95, 9.87], [5.39, 5.87, 2.85], [7.82, 3.79, 0.96], [2.52, 5.08, 7.51], [10.07, 1.91, 1.36], [0.73, 9.17, 10.4], [9.85, 6.74, 3.14], [0.93, 5.38, 2.15]], "O": [[10.91, 6.14, 7.29], [6.56, 8.58, 9.03], [10.78, 0.85, 9.63], [6.88, 2.7, 4.58], [3.41, 6.08, 0.8], [8.79, 5.22, 8.73], [3.29, 1.04, 1.31], [8.87, 2.98, 7.33], [1.65, 4.74, 4.99], [8.35, 0.93, 10.6], [9.3, 5.15, 5.38], [2.26, 7.61, 6.64], [7.57, 7.08, 4.47], [7.71, 1.47, 2.51], [9.68, 3.11, 9.81], [6.21, 1.57, 6.82], [8.32, 0.67, 5.54], [8.74, 10.08, 8.51], [2.24, 1.11, 6.72], [9.86, 10.03, 1.45], [5.31, 9.29, 2.32], [7.76, 8.28, 2.19], [9.85, 7.74, 8.92], [10.52, 10.43, 6.34], [5.16, 2.44, 3.03], [3.42, 10.47, 3.57], [4.2, 1.21, 8.48], [2.93, 6.81, 3.22], [6.76, 9.88, 6.79], [4.81, 3.58, 8.04], [10.42, 6.73, 0.29], [6.88, 4.85, 5.69], [3.29, 4.14, 2.5], [6.77, 9.99, 0.43], [4.05, 9.99, 6.86], [2.06, 1.74, 3.58], [8.33, 6.96, 6.92], [10.78, 2.93, 5.21], [0.91, 8.13, 1.9], [3.7, 3.44, 5.47], [6.44, 0.29, 9.09], [2.03, 10.18, 8.46], [9.07, 9.17, 4.38], [9.24, 3.56, 3.3], [10.16, 0.55, 3.82]], "Si": [[6.79, 0.55, 10.71], [6.72, 0.33, 5.91], [5.21, 7.93, 9.73], [6.45, 1.55, 3.5], [8.61, 7.85, 3.49], [9.76, 1.7, 10.58], [9.45, 6.46, 7.96], [7.15, 9.9, 8.38], [8.66, 2.8, 1.95], [0.49, 9.5, 1.16], [2.6, 5.58, 2.17], [8.53, 3.6, 8.78], [2.52, 0.51, 2.62], [3.22, 0.2, 7.65], [5.62, 2.15, 8.24], [5.11, 5.95, 1.11], [4.4, 6.88, 3.92], [0.02, 6.76, 1.85], [4.87, 9.79, 3.79], [0.15, 7.57, 10.0], [7.95, 6.06, 5.62], [3.03, 4.92, 5.9], [1.57, 6.49, 7.62], [2.33, 8.87, 9.55], [9.57, 10.56, 5.04], [6.44, 8.69, 1.34], [6.6, 3.37, 10.85], [10.44, 0.48, 2.22]], "Zr": [[10.65, 10.29, 8.39], [4.22, 2.72, 1.28], [1.8, 2.45, 5.34], [8.75, 3.08, 5.42], [5.38, 4.27, 4.35], [4.07, 5.06, 9.05], [10.77, 4.88, 3.9], [4.21, 7.99, 6.69]]}}, "density": {"method": "The volume that VASP's r²SCAN+rVV10 gave after the learned potential's quench.", "known_error": "It was 4% from the measured density (root mean square) in 45 oxide glasses and dense films.", "g_per_cm3": 3.18}, "thermal_conductivity": {"method": "Calculated by the harmonic theory of Allen and Feldman, in r²SCAN+rVV10 without spin, by our plane-wave PAW DFT code. That relaxed the cell's atoms again at its volume, to 0.003 eV/Å, and found its force constants by perturbation theory, at 500 eV and Γ. They were interpolated to 4×4×4 wavevectors, with the long-ranged forces of the Born charges. A mode's diffusivity sums its couplings to the others by the heat flux, and we gave that sum's delta function a Gaussian's standard deviation of 1.5 meV, which is four spacings of the lower half of the modes. The modes have Bose–Einstein statistics, and the structure is frozen at every temperature. Anharmonicity, the long free paths of sound waves, any electrons' heat and a film's interfaces are left out.", "known_error": "It usually reads low, and it failed its check on films. For about 55 bulk oxide glasses at room temperature, it gave a median 0.8 of the measured value, and 0.65 to 1.1 for eight in ten. About a quarter of those were measured as diffusivities, which we multiplied by our own heat capacities. For 19 oxide and nitride films the median was 0.8 too, but that range was 0.5 to 1.6, and it predicted the changes between one laboratory's films no better than assuming none. In–Zn and In–Ga–Zn oxides read 0.45 to 0.75, and no oxide of Hf or Zr could be checked. Other temperatures are nearly unchecked, and the cold values can be much lower still, as Si₃N₄'s was at 100 K.", "cautions": ["Some of these results are doubtful; see the notes after them."], "at_300_k_w_per_m_k": 0.859, "along_x_y_and_z_at_300_k_w_per_m_k": [0.808, 0.838, 0.93], "by_temperature_w_per_m_k": {"100 K": 0.411, "150 K": 0.578, "200 K": 0.699, "250 K": 0.789, "300 K": 0.859, "400 K": 0.954, "500 K": 1.01, "600 K": 1.05}, "notes_on_the_results": {"cautions": ["In this cell, some interpolated modes away from Γ are imaginary, and are left out."]}}, "dielectric_response": {"method": "Perturbation theory in r²SCAN+rVV10 by our DFT code, on a shifted 2×2×2 mesh, with the ions' part from the harmonic modes at Γ. One soft mode can dominate that part in a cell.", "known_error": "These weren't themselves checked against measurements. In 356 oxide cells both constants were a median 2% above those of a method in VASP, whose static constant erred by about 25% against measured oxides. That one was 1.6 to 1.8 times too high for five of nine films with much La or Zr, and only 0.4 to 0.6 of the four highest measured constants, those of Nb₂O₅, SrTa₂O₆, LaLuO₃ and a bismuth borate.", "electronic_dielectric_constant": 3.24, "static_dielectric_constant": 9.5, "mean_born_charges_e": {"N": -2.27, "O": -1.98, "Si": 3.35, "Zr": 4.51}}, "run_times": ["r²SCAN+rVV10 relaxation, perturbation theory with a field and Allen–Feldman sums in our DFT code (99 atoms): 415 s on 16 vCPUs (AMD EPYC)."]}